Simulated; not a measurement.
{"formula": "La8Ga2Ge", "space_group": "C2/m", "property": "optical response and colour of a metal", "method": {"name": "r²SCAN", "program": "dft", "known_error": "In our tests on 21 metals, its reflectance near 633 nm missed the measured one by 4 percentage points in the median, but by 19 to 28 in copper, TiN and AuAl₂, and in an earlier test by 38 in VN."}, "notes": ["The spectrum is that of independent particles, without local fields or spin–orbit coupling. The free electrons' damping isn't calculated, but taken as 0.1 eV. The transitions between bands are smeared by 0.1 eV, and their lifetimes, which would smooth peaks and dips, are left out.", "A reflectance is a flat surface's at normal incidence, and the colour is that of its mirror reflection in daylight. They and ε are means over polarisations. The film is free-standing and has that mean ε, and the sunlight is AM1.5G. The sphere is far smaller than the wavelength, and a value for a range is a mean over photon energy.", "r²SCAN misplaces the f levels of La, so the transitions from or to them are unreliable.", "The lowest plasmon is taken as the first energy at which ε₁ rises through zero with an ε₂ under 2, or under 5 if that zero is sharp. The strongest peak of energy loss can lie far higher. Over 8 eV ε₁ often grazes zero, so the plasmon can be many eV wide, and another zero could have counted. Its energy hasn't been tested against measurement."], "structure": {"cell": {"a": 19.143, "b": 5.185, "c": 7.232, "beta": 109.54}, "sites": [["La", "4i", 0.0894, 0, 0.4613], ["La", "4i", 0.1591, 0, 0.9706], ["La", "4i", 0.2916, 0, 0.6859], ["La", "4i", 0.4944, 0, 0.2326], ["Ga", "4i", 0.3279, 0, 0.2806], ["Ge", "2a", 0, 0, 0]], "relaxed_in": "r²SCAN", "starting_structure": "a calculated one from the Alexandria database"}, "values": {"unscreened_plasma_energy_of_free_electrons_eV": 2.15, "least_unscreened_plasma_energy_over_polarisations_eV": 2.02, "polarisation_of_plasmon_and_onset": "in the direction in which the crystal conducts best", "lowest_plasmon_eV": 11.77, "interband_onset_eV": null, "reflectance_percent": {"450 nm": 62, "550 nm": 63, "633 nm": 63, "650 nm": 63}, "permittivity_at_633_nm": {"ε1": -6.6, "ε2": 26}, "interband_ε2": {"0.5 eV": 88, "0.75 eV": 58, "1 eV": 45, "1.25 eV": 37, "1.5 eV": 32, "2 eV": 25, "3 eV": 12, "5 eV": 5.0}, "plasmonic_quality_−ε1/ε2_at_633_nm": 0.26, "colour_CIELAB": {"L*": 83, "a*": -1, "b*": 1, "C*": 1}, "sunlight_absorbed_by_an_opaque_piece_percent": 36, "daylight_through_a_10_nm_film_percent": 19, "width_of_hyperbolic_range_eV": 0.0, "absorption_of_a_small_sphere_in_water_um2_per_um3": {"400 to 700 nm": 15, "700 to 1350 nm": 4.2}, "mean_interband_ε2_from_800_to_2500_nm": 49}, "ground_state": {"method": "r²SCAN", "program": "dft", "energy_above_hull_meV_per_atom": 62, "magnetic_order": "none"}, "notes_on_the_results": {"notes": ["The free electrons' plasma energy is 2.15 eV (2.3 at 12° from a, 2.1 along b and 2.0 at 32° from c). The plasmon is given for light polarised in the direction in which the crystal conducts best. That polarisation's ε₁ first rises through zero at 0.17 eV, but with an ε₂ of 288 that is too damped to count as a plasmon. The lowest zero that is sharp, or has little loss, is the plasmon at 11.77 eV.", "For light polarised in the direction in which the crystal conducts best, the ε₂ of the transitions between bands is already over 1 at 0.3 eV, the lowest energy that is looked at, so no onset is given. A clear window, in which it stays under 1 just above the plasmon, is looked for only where the plasmon lies under 5 eV.", "The absorption of a small sphere of it in water has no strong, clear peak between 0.5 and 5 eV, but rises to 105 μm² per μm³ by 5 eV. The sphere's plasmon needs ε₁ near −3.5 and a small ε₂.", "From 0.3 eV, the lowest energy that is looked at, to 1.45 eV, ε₁ is negative for one polarisation and positive for another. But to count as hyperbolic it has to be larger in size than ε₂ in both, and no such range is 0.05 eV wide. Within that stretch it comes nearest at 1.24 eV, where ε is −10 + 39i at 22° from a and 6.6 + 38i along b."]}, "run_times": {"this_property": ["r²SCAN single point with independent-particle optics (11 atoms, 200 k-points, 100-point k-mesh for the optics, 252 bands, k·p interpolation between the k-points): 66 s on 16 vCPUs (AMD EPYC)."]}}